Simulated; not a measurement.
{"step": "AlH* → Al* + H*", "face": "θ-CuAl₂(101)", "about": "Part of a network of reactions for the thermal atomic layer deposition of CuAl2 on itself. The slab was cut from the crystal at rev-vdW-DF2's lattice (a = 6.044, c = 4.870 Å), and is 6.3 Å thick, with its lowest 42% of atoms held and Al and Cu outermost. In rev-vdW-DF2 its surface energy is 20% above that of the lowest face that was tried, (001), at chemical potentials midway between those of the film's equilibria with its two neighbouring solids. In rev-vdW-DF2's tests of this slab with Cl, CO and an adatom, a finer k-mesh than the energies' moved an energy of adsorption by up to 0.03 eV (2.5%), a wider cell (where the site was the same) by 0.01 eV (1.1%), and more held layers by 0.11 eV (10.4%), where the percentages are of those energies' mean size. By rev-vdW-DF2's static energies this ending would take up more Al even at the film's Al-poor limit, so a lone fragment here binds to a face that would probably be partly covered. The film is taken to be this form of the crystal, though it may grow in another, or be amorphous.", "method": "Plane-wave PAW DFT in our DFT code. rev-vdW-DF2 made the structures and vibrations, from starts that learned potentials proposed, and r²SCAN+rVV10, optB88-vdW and RPBE are single points on those structures. optB88-vdW is close kin to rev-vdW-DF2, so their agreement shows little, and RPBE has no dispersion, so it binds large fragments too weakly. A star marks what is adsorbed. Each fragment is alone in its cell on a clean face, where a film that grows is crowded and rough. Energies are electronic, with no zero-point energy unless they say so. The slab is Al48Cu24, with its lowest 30 atoms held, in a cell of 1.41 nm² by 20 Å, with a dipole correction. Its k-mesh is 2×2 shifted for structures and 3×3 shifted for energies, which are extrapolated from a Gaussian smearing of 0.2 eV. Each energy had a search for lower electronic states. rev-vdW-DF2's also tested for a magnet, and the other methods have spin only where it found one. Wavenumbers are with the slab held still, so by the reduced mass the stretch of a bond to one of its atoms is too low, by up to about half where that atom is much the lighter. Reactants and products are each at their lowest found, and apart, from runs that aren't among those timed here. Atoms count as bonded within 1.22 times the sum of their covalent radii plus 0.1 Å, and hollows of different stacking aren't told apart.", "search": "The learned potential PET-MAD began 18 scans and 40 guesses with the bonds half made, and refined the lowest, which it also tried at 24 other places. Another learned potential climbed from 32 copies of the lowest tops. DFT tried 3 of the lowest paths, and a lower one may exist. Moves between sites and conformers are taken to be faster than the step. One calculator jumped between all these structures, which is the likely cause of any warning on its trajectory's energy.", "known_errors": ["Against 15 barriers of small molecules on Ru, Rh, Ir and NiAl, derived from measurements (three are those of functionals that match molecular beams, one of them RPBE), the mean absolute error was 0.41 eV (46% of the mean size) in rev-vdW-DF2, 0.50 (55%) in r²SCAN+rVV10, 0.35 (39%) in optB88-vdW and 0.16 (18%) in RPBE. On average rev-vdW-DF2 put the 7 from the gas 0.56 eV (77%) too low, the 5 splittings on the surface 0.29 eV (31%) too low and the 3 recombinations 0.28 eV (22%) too high. In rev-vdW-DF2, 29 differences between them of over 0.2 eV (0.87 on average) were 58% off, and 86% had the right sign. So rev-vdW-DF2 missed our pass mark (0.2 eV and 25%, with differences under 50% off and 85% right in sign). RPBE met it. Trends between faces are barely tested. No measured case had a halogen, a precursor or a large ligand, or was on Mo or a silicide.", "In all 26 whole reactions that were checked against tabulated enthalpies (of metal halides, carbonyls and RuO₄), all four methods put the way from the gaseous precursor to the film too far uphill, by a mean 1.6 to 1.9 eV a molecule (47% to 57% of the mean size). Their spread doesn't show this error, and how it's shared among the steps is unknown.", "A random 162 steps were searched again on PET-MAD alone, about three times as hard and from another seed. In rev-vdW-DF2 its top was over 0.1 eV lower (about 14% of a typical barrier) in 24, and that much higher in 11. Only 10 of the lower ones were converged saddles that lead to the products, and those were at most 0.5 eV lower.", "As a test of the program alone, VASP made r²SCAN+rVV10 single points on the same structures for 1099 steps of smaller fragments without spin. Its barriers differed from our DFT code's by a mean 0.004 eV (0.6% of their mean size), and by at most 0.03."], "outcome": "The top is a saddle that was converged on DFT's forces, with a negative curvature along its mode. DFT relaxations from its two sides gave the structures before and after it. Those could stop at 0.05 eV/Å, so either may be a shelf and no true minimum.", "top_above_the_reactants_eV": {"rev-vdW-DF2": 0.28, "r²SCAN+rVV10": 0.32, "optB88-vdW": 0.29, "RPBE": 0.38, "range": "0.10 eV, 31% of their mean size (0.04 eV without RPBE)"}, "reaction_energy_eV": {"rev-vdW-DF2": -0.29, "r²SCAN+rVV10": -0.44, "optB88-vdW": -0.25, "RPBE": -0.23, "range": "0.21 eV, 69% of their mean size (0.19 eV without RPBE)", "signs": "agree"}, "rates": {"about": "By transition-state theory, at kT/h over the highest in free energy of the top and the two sides, with no tunnelling, diffusion or count of equivalent paths. Where two fragments meet, a constant is per site, and is to be multiplied by both coverages. The adsorbate's atoms vibrate harmonically on a rigid slab, with imaginary modes and those under 50 cm⁻¹ raised to that, which understates the entropy of what is loosely bound.", "°C": [200, 300, 400], "forward": {"rev-vdW-DF2_zero_point_change_to_the_top_eV": -0.04, "rev-vdW-DF2_prefactor_over_the_top_at_300_°C_per_s": "4.0e+12", "log10_rate_constant_per_s": {"rev-vdW-DF2": [10.0, 10.5, 10.8], "r²SCAN+rVV10": [9.6, 10.1, 10.5], "optB88-vdW": [9.9, 10.4, 10.7], "RPBE": [8.9, 9.6, 10.0], "range": [1.1, 0.9, 0.8], "range_without_RPBE": [0.4, 0.4, 0.3]}}, "backward": {"rev-vdW-DF2_zero_point_change_to_the_top_eV": -0.06, "rev-vdW-DF2_prefactor_over_the_top_at_300_°C_per_s": "1.0e+13", "log10_rate_constant_per_s": {"rev-vdW-DF2": [7.4, 8.5, 9.2], "r²SCAN+rVV10": [5.5, 6.8, 7.8], "optB88-vdW": [7.8, 8.7, 9.4], "RPBE": [7.0, 8.1, 8.9], "range": [2.3, 1.9, 1.6], "range_without_RPBE": [2.3, 1.9, 1.6]}}}, "in_rev-vdW-DF2": {"apart": {"AlH*": "Al to 5 Al and 1 Cu", "Al*": "Al to 5 Al and 1 Cu", "H*": "H to 1 Al and 1 Cu"}, "along_the_path": {"before": {"eV_against_the_top_on_the_structures_mesh": -0.12, "parting_Al1–H2_Å": 1.77, "bonded": "Al to 5 Al and 1 Cu; H to 1 Al"}, "top": {"eV_against_the_top_on_the_structures_mesh": 0.0, "parting_Al1–H2_Å": 2.01, "bonded": "Al to 5 Al and 1 Cu; H to 1 Al"}, "after": {"eV_against_the_top_on_the_structures_mesh": -0.26, "parting_Al1–H2_Å": 3.11, "bonded": "Al to 5 Al and 1 Cu; H to 1 Al and 1 Cu"}}, "at_the_top": {"bonds_to_the_slab_Å": {"Al1–Cu(s)": [2.66], "Al1–Al(s)": [2.7, 2.75, 2.75, 2.81, 3.11], "H2–Al(s)": [1.74]}, "own_bonds_Å": {"Al1–H2": 2.01}, "bader_charge_e": -0.3, "bader_charges_e": {"Al1": 0.47, "H2": -0.77}, "work_function_eV": {"clean": 4.6, "with_it": 4.52}, "d_band_centre_of_the_bonded_atoms_when_clean_eV": -3.3, "largest_move_of_a_slab_atom_Å": 0.2, "wavenumbers_cm-1": "433i 148 178 211 581 1239", "structure_Å": "Al1 0.00 0.00 0.76; H2 -1.73 1.02 0.89; Al(s) 0.46 0.31 -1.93; Al(s) -1.48 1.86 -0.61; Al(s) 1.59 -2.20 -0.75; Cu(s) 2.47 0.13 -0.22; Al(s) 1.27 2.37 -0.05; Al(s) -1.87 -1.80 0.02"}}, "run_times": ["a search for a fragment's poses with the learned potential PET-MAD (74 atoms): 120 s on 16 vCPUs (AMD EPYC).", "a search for a step's saddles with the learned potential PET-MAD (74 atoms): 442 s on 16 vCPUs (AMD EPYC).", "rev-vdW-DF2 search for a saddle and its ends in our DFT code, with the learned potential PET-MAD choosing the steps, 2 runs (74 atoms): 233 to 321 s each on 16 vCPUs (AMD EPYC).", "rev-vdW-DF2 relaxation of a slab in our DFT code (72 atoms): 53 s on 16 vCPUs (Intel Xeon).", "rev-vdW-DF2 single point on a slab in our DFT code, with a search for lower electronic states, 3 runs (72 to 74 atoms): 13 to 349 s each on 16 vCPUs (AMD EPYC, Intel Xeon).", "r²SCAN+rVV10 single point on a slab in our DFT code, with a search for lower electronic states, 2 runs (72 to 74 atoms): 88 to 148 s each on 16 vCPUs (AMD EPYC, Intel Xeon).", "optB88-vdW single point on a slab in our DFT code, with a search for lower electronic states, 2 runs (72 to 74 atoms): 34 to 59 s each on 16 vCPUs (AMD EPYC, Intel Xeon).", "RPBE single point on a slab in our DFT code, with a search for lower electronic states, 2 runs (72 to 74 atoms): 26 to 50 s each on 16 vCPUs (AMD EPYC, Intel Xeon).", "searches for saddles and their ends with a learned potential, and not DFT (74 atoms): 5 s on one shared H100.", "rev-vdW-DF2 force constants of an adsorbate by finite differences in our DFT code (74 atoms): 112 s on 16 vCPUs (AMD EPYC)."]}